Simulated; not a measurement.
{"film": "amorphous In–Ga–Zn oxide (In:Ga:Zn = 5:1:3)", "defect": "an oxygen vacancy", "method": "Plane-wave PAW DFT in VASP 6.6.1, with the potentials In_d, Ga_d_GW, Zn, O and H, at 450 eV, in a periodic amorphous cell of about 72 metal atoms, made self-consistent at the one k-point (¼, ¼, ¼). Each run begins with a rough one in PBEsol, which in a charged cell gives a BRMIX warning, as it starts from neutral atoms. Every run is a single point at a structure that r²SCAN relaxed in our DFT code, in a cell that a learned potential had quenched. A defect's structure is a minimum from a search about one site. It needn't be the lowest there, nor its charge the stable one. The cell has one defect for about 100 O, and a uniform background cancels any charge. Its O are matched to the perfect film's by the least movement, which also names any vacant site, and a distance from the defect is from the nearest of that site and its H. r²SCAN and LAK are meta-GGAs, and HSE06 is a screened hybrid. A shift is a core electron's binding energy, as XPS sees it, less its element's mean in the perfect cell. An initial-state shift has no hole, and is that of the depth of r²SCAN's 1s level, for the metals too. A shift with the hole comes from the cost in total energy of taking an electron from one atom's O 1s, In 3d, Ga 2p or Zn 2p shell and out of the cell, while the valence electrons relax, without spin, and the atoms and the other core electrons are held. That cost less the 1s level's depth is set against its mean over eight O, or two atoms of that metal, drawn at random from the perfect cell, and the difference is added to the initial-state shift. A defect's cell is aligned with the perfect one on the levels of the half of the atoms that lie furthest from the defect. The atoms described are any hydroxyl's O, the nearest metal to any H on metal and, where electrons are trapped, the nearby metal or pair of metals whose spheres gain most s electrons in r²SCAN. Beside an H, those must also match the metals that hold the electrons in our DFT code. If that leaves no O or no metal, the most changed one is added, which is that within 4 Å whose 1s level the defect moves most, up or down. In, Ga and Zn count as bonded to O within 2.65, 2.35 and 2.5 Å, and to H within 2.45, 2.2 and 2.25, and H to O within 1.3.", "film's_making": "The film is modelled by 6 cubic, periodic and stoichiometric cells of 168 atoms, with no surface and no hydrogen of their own. A learned potential cooled each from a melt, at 10 K/ps from 1,900 to 700 K, at no pressure. 2 more of this film's cells were dropped for beginning to crystallise. r²SCAN relaxed the cells to zero pressure, though a cube keeps a shear stress of about 1 GPa, and aged them: it put a vacancy (neutral, and +2) or a proton at each O, or a hydride beside each metal atom, relaxed, undid that and relaxed again, and kept any form that was over 0.04 eV lower with no O–O or metal–metal bond. A wider search can still find lower ones. A sputtered or ALD film isn't made so, and its structure may differ.", "known_errors": "An initial-state shift can have the wrong sign beside a defect: in our first 450 or so defects, r²SCAN's hole added 0.4 to 1.0 eV at a hydroxyl, and took 0.3 to 1.0 eV from a metal with trapped electrons, 0.2 ± 0.1 from a hydride's metal and 0.1 ± 0.2 from an O beside a vacancy. Beside a charged defect that was alone, with no free carriers, the shifts would be roughly 0.2 eV higher for each positive charge and lower for each negative one, which can be 100% of them, and that isn't added. The few drawn atoms leave the zero of the shifts with a hole unsure by about 0.04 eV, or 8% of a shift of 0.5 eV. In five defects' cells, a cutoff of 600 eV or four k-points moved r²SCAN's shifts by at most 0.01 eV, or 2% of their mean size. Between gases, such shifts were within about 5% of those of PySCF with all electrons, though each metal had only two or three gases. No larger cell was tried, and no second code has repeated a film.", "lab_check": "Against hydroxyls' measured O 1s shifts in eight crystalline hydroxides and oxyhydroxides, r²SCAN's were 14% (0.16 eV) off on average, mostly too small, which passes our bar of 25%. LAK's and HSE06's were 12% off. In amorphous InGaZnO₄, ZnGa₂O₄ and ZnAl₂O₄, seven separations of O 1s from a metal's line, less the same in that metal's own oxide, were 92% (0.23 eV) off in r²SCAN, which misses that bar, though the sources themselves scatter by 0.1 to 0.3 eV. The shifts of metal–metal bonds in GaSe and InSe had the right sign and were 33% too small, but are too few for a test. No shift at a vacancy or a hydride was checked.", "series": "XPS shifts: oxygen vacancies in amorphous In–Ga–Zn oxide (In:Ga:Zn = 5:1:3)", "cell": {"name": "cell 6, site 78", "atoms_with_no_defect": "In40 Ga8 Zn24 O96", "side_Å": 12.89, "film's_density_g/cm³": 6.31}, "charge": "0", "metals_about_the_vacant_site_in_the_perfect_film": "In3Zn", "atoms_within_4_Å_of_the_defect_or_described_below,_by_their_numbers_in_this_cell,_xyz_in_Å": "the vacant site: 0.00 0.00 0.00; Zn 67: 0.98 1.37 0.17; In 7: -0.66 -0.01 1.89; In 11: -1.67 0.38 -1.33; O 156: -0.12 -2.31 1.01; O 143: -2.48 -0.10 0.59; In 18: 0.09 -2.59 -1.16; O 107: 1.78 -1.56 -1.68; Zn 71: 2.80 -0.97 -0.26; O 150: -1.29 2.47 -1.06; O 166: 2.85 0.79 0.74; O 165: 0.02 0.41 -3.03; O 81: -1.60 -1.65 -2.07; O 83: 1.55 2.38 -1.48; O 106: 1.14 0.44 3.14; O 160: 0.58 3.16 1.01; Zn 61: 0.02 2.30 -2.66; O 99: -1.79 1.85 2.46; Ga 46: 2.70 -0.06 2.41; O 146: 2.83 -1.78 1.60; In 31: -1.59 3.40 0.81; O 123: -1.53 -1.27 3.41", "about_this_form": ["In r²SCAN this form's highest filled level lies over the conduction edge or within 0.3 eV of it, so in a larger cell the band may take its electrons."], "atoms": [{"line": "O 1s of atom 165", "is": "the most changed O within 4 Å", "neighbours_(and_how_many_O_each_metal_has)": "Zn at 1.93 Å (4 O), Zn at 1.97 Å (4 O), Zn at 1.98 Å (4 O), In at 2.40 Å (5 O)", "from_the_defect_Å": 3.06, "in_the_perfect_film": "Zn at 1.90 Å (4 O), Zn at 1.94 Å (4 O), Zn at 1.95 Å (4 O), In at 2.64 Å (6 O)", "moved_from_there_Å": 0.13, "initial-state_shift_in_r²SCAN_eV": -0.29, "of_which_the_change_from_the_perfect_film_eV": 0.27, "shift_with_the_hole_eV": {"r²SCAN": -0.45, "LAK": -0.5, "HSE06": -0.51}}, {"line": "In 3d of atom 7", "is": "a metal with a share of the trapped electrons", "neighbours": "O at 2.16, 2.23, 2.24, 2.25 and 2.52 Å; nearest metal Zn at 2.75 Å", "from_the_defect_Å": 2.0, "in_the_perfect_film": "O at 2.12, 2.14, 2.18, 2.21, 2.26 and 2.42 Å; nearest metal Zn at 3.19 Å", "moved_from_there_Å": 0.18, "s_electrons_gained_in_r²SCAN": 0.1, "initial-state_shift_in_r²SCAN_eV": 0.11, "of_which_the_change_from_the_perfect_film_eV": 0.12, "shift_with_the_hole_eV": {"r²SCAN": -0.57, "LAK": -0.6, "HSE06": -0.69}}, {"line": "Zn 2p of atom 67", "is": "a metal with a share of the trapped electrons", "neighbours": "O at 2.02, 2.02 and 2.04 Å; nearest metal In at 2.75 Å", "from_the_defect_Å": 1.69, "in_the_perfect_film": "O at 1.90, 1.97, 1.98 and 1.99 Å; nearest metal Zn at 2.68 Å", "moved_from_there_Å": 0.26, "s_electrons_gained_in_r²SCAN": 0.06, "initial-state_shift_in_r²SCAN_eV": 0.65, "of_which_the_change_from_the_perfect_film_eV": 0.77, "shift_with_the_hole_eV": {"r²SCAN": -0.15, "LAK": -0.25, "HSE06": -0.25}}], "other_atoms_within_4_Å": {"columns": "the atom (and its neighbours), its distance from the defect in Å, its initial-state shift in r²SCAN, and the change in that from the perfect film, in eV", "rows": ["In 11 (5 O, was 6 O) 2.17 -0.14 0.27", "O 156 (In3Zn) 2.53 0.47 0.00", "O 143 (In3Zn) 2.55 -0.20 0.08", "In 18 (5 O) 2.84 0.17 0.10", "O 107 (In2Zn) 2.90 -0.20 0.10", "Zn 71 (4 O) 2.97 0.18 -0.02", "O 150 (In2Zn2) 2.98 -0.41 0.04", "O 166 (Ga2Zn2) 3.05 0.29 -0.11", "O 81 (In3Zn) 3.09 0.02 -0.01", "O 83 (GaZn3) 3.20 0.00 -0.01", "O 106 (In2Ga) 3.36 -0.10 -0.21", "O 160 (In2Zn2) 3.36 -0.01 -0.09", "Zn 61 (4 O) 3.52 -0.20 0.05", "O 99 (In2Zn2) 3.56 0.03 -0.10", "Ga 46 (4 O) 3.62 0.18 -0.12", "O 146 (InGaZn2) 3.71 0.25 -0.08", "In 31 (6 O) 3.84 -0.11 -0.07", "O 123 (In4) 3.95 0.04 -0.03"]}, "initial-state_shifts_in_r²SCAN_of_the_cell's_95_O": {"mean_change_from_the_perfect_film_of_the_13_within_4_Å_eV": -0.01, "greatest_eV": {"here": 0.6, "at_the_same_sites_in_the_perfect_film": 0.65}, "number_over_+0.8_eV": {"here": 0, "at_the_same_sites_in_the_perfect_film": 0}}, "mean_seconds_for_one_hole_on_16_vCPUs,_with_the_last_two_starting_from_r²SCAN's_orbitals": {"the start in PBEsol": 218, "r²SCAN": 359, "LAK": 480, "HSE06": 2203}, "run_times": ["r²SCAN ground state, with core levels and field gradients, in VASP, 2 runs (167 to 168 atoms): 609 to 766 s each on 16 vCPUs (AMD EPYC).", "single points with a core hole in r²SCAN, then LAK, then HSE06, in VASP, 3 runs (167 atoms): 2,722 to 3,564 s each on 16 vCPUs (AMD EPYC, Intel Xeon).", "LAK ground state, with core levels and field gradients, in VASP (167 atoms): 1,090 s on 16 vCPUs (AMD EPYC).", "HSE06 ground state, with core levels and field gradients, in VASP (167 atoms): 2,958 s on 16 vCPUs (AMD EPYC)."]}